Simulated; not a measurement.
{"film": "amorphous In–Ga–Zn oxide (In:Ga:Zn = 2:1:2)", "defect": "an oxygen vacancy", "method": "Plane-wave PAW DFT in VASP 6.6.1, with the potentials In_d, Ga_d_GW, Zn, O and H, at 450 eV, in a periodic amorphous cell of about 72 metal atoms, made self-consistent at the one k-point (¼, ¼, ¼). Each run begins with a rough one in PBEsol, which in a charged cell gives a BRMIX warning, as it starts from neutral atoms. Every run is a single point at a structure that r²SCAN relaxed in our DFT code, in a cell that a learned potential had quenched. A defect's structure is a minimum from a search about one site. It needn't be the lowest there, nor its charge the stable one. The cell has one defect for about 100 O, and a uniform background cancels any charge. Its O are matched to the perfect film's by the least movement, which also names any vacant site, and a distance from the defect is from the nearest of that site and its H. r²SCAN and LAK are meta-GGAs, and HSE06 is a screened hybrid. A quadrupole coupling, as NMR sees it, is C_Q = eQV_zz/h, where V_zz is the largest principal value in size of the electric field gradient at the nucleus, with the atoms at rest and no spin. η is that tensor's asymmetry, from 0 to 1, and near 1 the sign of C_Q means little. Q is 2.85783 for ²H, −25.58 for ¹⁷O, 772 for ¹¹⁵In, 107 for ⁷¹Ga and 122 for ⁶⁷Zn, in mb (Pyykkö, Mol. Phys. 116, 1328, 2018), the last good to 8%. The cores are frozen, so their polarisation is left out. The atoms described are any H, any hydroxyl's O, the nearest metal to any H on metal and, where electrons are trapped, the nearby metal or pair of metals whose spheres gain most s electrons in r²SCAN. Beside an H, those must also match the metals that hold the electrons in our DFT code. If that leaves no O or no metal, the most changed one is added, which is that within 4 Å whose 1s level the defect moves most, up or down. In, Ga and Zn count as bonded to O within 2.65, 2.35 and 2.5 Å, and to H within 2.45, 2.2 and 2.25, and H to O within 1.3.", "film's_making": "The film is modelled by 7 cubic, periodic and stoichiometric cells of 161 atoms, with no surface and no hydrogen of their own. A learned potential cooled each from a melt, at 10 K/ps from 1,900 to 700 K, at no pressure. 1 more of this film's cells was dropped for beginning to crystallise. r²SCAN relaxed the cells to zero pressure, though a cube keeps a shear stress of about 1 GPa, and aged them: it put a vacancy (neutral, and +2) or a proton at each O, or a hydride beside each metal atom, relaxed, undid that and relaxed again, and kept any form that was over 0.04 eV lower with no O–O or metal–metal bond. A wider search can still find lower ones. A sputtered or ALD film isn't made so, and its structure may differ.", "known_errors": "Against PySCF's r²SCAN with all electrons in 11 small molecules, the gradients at In, Ga and Zn were on average 10 to 12% too small with the usual potentials, and 2 to 4% with semicore ones, which free the next s and p shells. With either they were about 4% too small at O, and 3% too large at H. In four cells of amorphous InGaZnO₄, semicore potentials raised In's by 10%, Ga's by 9% and Zn's by 4%. No value here is corrected for that. In five defects' cells with the usual potentials, a cutoff of 600 eV or four k-points moved an element's in r²SCAN by under 1% on average. No larger cell was tried, and no second code has repeated a film.", "lab_check": "Against seven measured couplings of Zn, Ga and O in crystalline oxides and hydroxides, r²SCAN's median miss was 20%, which misses our bar of 15%, LAK's 20% and HSE06's 18%. r²SCAN's were 20 to 26% too small at three Ga, 43% at the one Zn, and up to 17% too large at three O. With semicore potentials, which we tried afterwards, its median miss was 18%. We found none at In or H, or in a film.", "series": "Quadrupole couplings: oxygen vacancies in amorphous In–Ga–Zn oxide (In:Ga:Zn = 2:1:2)", "cell": {"name": "cell 4, site 117", "atoms_with_no_defect": "In28 Ga14 Zn28 O91", "side_Å": 12.72, "film's_density_g/cm³": 6.03}, "charge": "0", "metals_about_the_vacant_site_in_the_perfect_film": "In2Zn2", "atoms_within_4_Å_of_the_defect_or_described_below,_by_their_numbers_in_this_cell,_xyz_in_Å": "the vacant site: 0.00 0.00 0.00; In 18: -0.20 1.07 -1.68; In 26: 1.31 -1.25 -1.18; O 153: 2.06 -1.08 0.77; Zn 49: 1.19 0.05 2.29; Zn 47: -2.12 -0.87 2.02; O 144: 0.01 -1.03 -2.93; O 111: -0.29 -0.81 3.03; O 155: 2.73 0.58 -1.53; O 87: -2.85 -0.37 -1.79; O 109: 0.29 -3.24 -1.16; O 149: -2.54 -2.23 0.70; O 154: -2.67 0.94 2.07; O 90: -0.72 3.48 0.21; O 79: 2.68 1.19 2.27; In 4: 3.71 0.40 0.31; Zn 61: -1.58 -3.51 -0.38; O 81: -1.79 2.18 -2.68; O 115: 0.92 2.28 -3.06", "about_this_form": ["In r²SCAN this form's highest filled level lies over the conduction edge or within 0.3 eV of it, so in a larger cell the band may take its electrons."], "nuclei": [{"nucleus": "¹⁷O of atom 87", "is": "the most changed O within 4 Å", "neighbours_(and_how_many_O_each_metal_has)": "Ga at 1.83 Å (4 O), Ga at 1.86 Å (5 O), Zn at 2.11 Å (5 O)", "from_the_defect_Å": 3.39, "in_the_perfect_film": "Ga at 1.84 Å (4 O), Ga at 1.88 Å (5 O), In at 2.38 Å (5 O)", "moved_from_there_Å": 0.36, "in_the_perfect_film_in_r²SCAN": {"C_Q_MHz": 3.07, "η": 0.76}, "C_Q_MHz": {"r²SCAN": 3.64, "LAK": 3.46, "HSE06": 3.78}, "η": {"r²SCAN": 0.35, "LAK": 0.32, "HSE06": 0.39}}, {"nucleus": "¹¹⁵In of atom 18", "is": "a metal with a share of the trapped electrons", "neighbours": "O at 2.15, 2.18 and 2.46 Å; nearest metal In at 2.81 Å", "from_the_defect_Å": 2.0, "in_the_perfect_film": "O at 2.11, 2.11, 2.13, 2.14 and 2.38 Å; nearest metal In at 3.03 Å", "moved_from_there_Å": 0.33, "s_electrons_gained_in_r²SCAN": 0.26, "in_the_perfect_film_in_r²SCAN": {"C_Q_MHz": -210, "η": 0.72}, "C_Q_MHz": {"r²SCAN": -368, "LAK": -374, "HSE06": -394}, "η": {"r²SCAN": 0.61, "LAK": 0.59, "HSE06": 0.59}}], "other_atoms_within_4_Å": {"columns": "the atom (and its neighbours), its distance from the defect in Å, C_Q in MHz in the perfect film in r²SCAN, the same here in r²SCAN, LAK and HSE06, and η here in r²SCAN", "rows": ["In 26 (5 O, was 6 O) 2.16 147 163 164 173 0.59", "O 153 (In3Zn) 2.45 1.64 1.74 1.56 1.85 0.79", "Zn 49 (3 O, was 4 O) 2.58 -24.9 -44.4 44.6 -46.5 0.98", "Zn 47 (4 O) 3.06 14.3 25.7 26.3 26.4 0.75", "O 144 (In3Ga) 3.11 3.03 3.06 2.87 3.13 0.61", "O 111 (In2Zn2) 3.14 2.29 2.19 2.05 2.29 0.64", "O 155 (In3Zn) 3.19 3.75 -3.72 -3.57 -3.97 0.82", "O 109 (In2GaZn) 3.45 0.88 -0.70 -0.61 -0.80 0.58", "O 149 (Zn4, was Zn3) 3.45 3.79 4.02 3.76 4.17 0.50", "O 154 (InGaZn) 3.50 4.58 4.14 3.83 4.30 0.35", "O 90 (InZn2) 3.56 4.16 4.19 3.92 4.42 0.80", "O 79 (InZn3) 3.71 -2.79 2.18 2.11 2.21 0.81", "In 4 (6 O) 3.74 337 -334 -331 -355 0.97", "Zn 61 (5 O) 3.87 20.1 21.1 21.6 21.5 0.79", "O 81 (In2GaZn) 3.89 1.30 1.18 1.03 1.35 0.83", "O 115 (In2Zn) 3.93 4.29 3.15 -2.89 -3.44 1.00"]}, "run_times": ["r²SCAN ground state, with core levels and field gradients, in VASP, 2 runs (160 to 161 atoms): 590 to 863 s each on 16 vCPUs (AMD EPYC, Intel Xeon).", "LAK ground state, with core levels and field gradients, in VASP (160 atoms): 642 s on 16 vCPUs (Intel Xeon).", "HSE06 ground state, with core levels and field gradients, in VASP (160 atoms): 2,983 s on 16 vCPUs (AMD EPYC)."]}